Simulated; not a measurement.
{"formula": "Fr2MoF6", "space_group": "I4/mmm", "property": "orbital make-up of the electronic states", "method": {"name": "r²SCAN+U (U = 2.7 eV on Mo), with Löwdin's projections of the states", "program": "our DFT code", "known_error": "In our tests on eleven compounds of Cr to Ni, VASP's U, which acts on other orbitals than our DFT code's, gave the d states 1 to 9 points more of the valence edge, in one made the lowest empty state another band's, and moved the d states' centre up by up to 0.4 eV and the anion's p down by up to 0.6 in the five where those were compared, while another choice of orbitals often changes a share by 10 to 60% of itself."}, "notes": ["Our DFT code projects the states on free atoms' orbitals, made orthogonal by Löwdin's method, and our own script averages over energy, so counts and shares are approximate.", "A shell's centre is the mean energy of the middle 80% of its filled states, over all its element's atoms, and its marks are the means around their 10% and 90% points. Its count includes its share of the bonds, so a formally empty shell has one too.", "What a shell has below the lowest energy that is counted, as in the 2s bands of N, O and F, is left out, so its count can be short.", "Energies are from the valence-band top, and states are counted down to −12 eV. A shell may have gaps between its marks, so its centre is a mean and needn't be a level. Weight in a distant band can pull a mark far out, and the centre too.", "The U lowers the filled states of the shell that it acts on and raises the empty ones, so these figures depend on its size.", "The shares of the highest filled and the lowest empty state are means over any states that are degenerate with them. Those within 0.3 eV can differ, since a flatter band nearby can outweigh that state.", "The rest of the states lies in shells that aren't named, such as most elements' outer s, or in no orbital, as between the atoms. Most metals' empty p shells aren't projected on, so their neighbours' counts and shares take in part of that weight.", "The values leave out spin–orbit coupling.", "The remaining notes are on the crystal's structure and ground state.", "Nearly all the compounds of Fr from which the hull is built are copies of like elements' compounds, so a missing competing phase is likelier than usual.", "The gap in r²SCAN+U may be too narrow, but a U on Mo or W can also open a gap in a crystal that is really a metal.", "r²SCAN+U can choose the wrong magnetic order, or give one to a crystal that really has none.", "With a U, an order of the d orbitals can distort a crystal far more than it really does."], "caution": "The crystal's structure or ground state is in some doubt; see the notes after the results.", "structure": {"cell": {"a": 6.447, "c": 9.718}, "sites": [["Fr", "4d", 0, 0.5, 0.25], ["Mo", "2a", 0, 0, 0], ["F", "4e", 0, 0, 0.2073], ["F", "8h", 0.2132, 0.2132, 0]], "relaxed_in": "r²SCAN+U (U = 2.7 eV on Mo)", "starting_structure": "a guess, made by putting other elements into another crystal's structure, with its cell estimated from like compounds, by learned potentials and a fit to DFT's volumes"}, "values": {"filled_shells": {"Mo 4d": {"electrons_per_atom": 3.5, "centre_eV": -3.82, "lower_mark_eV": -6.4, "upper_mark_eV": 0.0}, "F 2p": {"electrons_per_atom": 5.6, "centre_eV": -4.0, "lower_mark_eV": -5.8, "upper_mark_eV": -3.0}}, "shares_within_0.3_eV_of_the_valence_band_top_percent": {"Mo 4d": 57, "F 2p": 39, "the rest": 3}, "shares_within_0.3_eV_of_the_conduction_band_bottom_percent": {"Mo 4d": 74, "F 2p": 21, "the rest": 4}, "shares_of_the_highest_filled_state_percent": {"Mo 4d": 55, "F 2p": 42, "the rest": 3}, "shares_of_the_lowest_empty_state_percent": {"Mo 4d": 74, "F 2p": 19, "the rest": 7}, "other_spins_edge_below_the_valence_band_top_eV": 2.81, "other_spins_edge_above_the_conduction_band_bottom_eV": 1.07, "top_and_bottom_have_opposite_spins": false}, "ground_state": {"method": "r²SCAN+U", "program": "our DFT code", "energy_above_hull_meV_per_atom": 0, "magnetic_order": "ferromagnetic", "kind_of_order_is_decided_in_this_method": false}, "notes_on_the_results": {"notes": ["The remaining notes are on the crystal's structure and ground state.", "The crystal's relaxation began in space group Fm-3m with 9 atoms in the primitive cell, and didn't keep that symmetry.", "The magnetic order is undecided, since the lowest states are too close to rank with confidence.", "The electrons with a U may settle in several states, and this is the lowest that a search found in this cell."]}, "run_times": {"this_property": ["Our DFT code, r²SCAN+U single point with density of states (9 atoms, 5×5×5 k-mesh, 1,584-point k-mesh for the density of states, spin-polarised): 82 s on 16 vCPUs (Intel Xeon)."]}}